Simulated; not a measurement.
{"formula": "TiFeSi", "space_group": "Pnma", "property": "orbital make-up of the electronic states", "method": {"name": "r²SCAN, with Löwdin's projections of the states", "program": "our DFT code", "known_error": "In our tests on 61 crystals, our DFT code and VASP agreed within 0.05 eV on a centre and 1 point on a share nine times in ten, but another choice of orbitals often changes a share by 10 to 60% of itself, and typically moves a centre by 0.1 eV, or by 0.3 for an early metal's d and 0.7 for a metal's p."}, "notes": ["Our DFT code projects the states on free atoms' orbitals, made orthogonal by Löwdin's method, and our own script averages over energy, so counts and shares are approximate.", "A shell's centre is the mean energy of the middle 80% of its filled states, over all its element's atoms, and its marks are the means around their 10% and 90% points. Its count includes its share of the bonds, so a formally empty shell has one too.", "Energies are from the Fermi level, and states are counted down to −12 eV, or −17 for Ti 3d and Si 3p. A shell may have gaps between its marks, so its centre is a mean and needn't be a level. Weight in a distant band can pull a mark far out, and the centre too.", "Densities of states are of both spins, and are converged to about 5%, except beside narrow peaks and in dips. Those at the Fermi level are averaged over about 0.1 eV, so beside a steep edge they take in its tail.", "The rest of the states lies in shells that aren't named, such as most elements' outer s, or in no orbital, as between the atoms. Most metals' empty p shells aren't projected on, so their neighbours' counts and shares take in part of that weight.", "The remaining notes are on the crystal's structure and ground state.", "r²SCAN can give a metal moments that are too large, or that the real one lacks, and can choose the wrong order."], "caution": "The crystal's structure or ground state is in some doubt; see the notes after the results.", "values": {"filled_shells": {"Ti 3d": {"electrons_per_atom": 3.0, "centre_eV": -2.03, "lower_mark_eV": -5.4, "upper_mark_eV": -0.5}, "Fe 3d": {"electrons_per_atom": 6.8, "centre_eV": -2.68, "lower_mark_eV": -4.6, "upper_mark_eV": -1.0}, "Si 3p": {"electrons_per_atom": 3.2, "centre_eV": -3.65, "lower_mark_eV": -5.8, "upper_mark_eV": -1.4}}, "states_at_the_fermi_level_per_eV_per_atom": 0.25, "mean_states_per_eV_per_atom_in_ranges_from_the_fermi_level": {"−1.5 to 0 eV": 0.71, "−0.3 to 0 eV": 0.34, "0 to 0.3 eV": 0.44, "0 to 1.5 eV": 0.8}, "shares_at_the_fermi_level_percent": {"Ti 3d": 48, "Fe 3d": 41, "Si 3p": 7, "the rest": 4}, "states_at_the_fermi_level_per_eV_per_atom_of_its_element": {"Ti 3d": 0.36, "Fe 3d": 0.31, "Si 3p": 0.055}}, "structure": {"cell": {"a": 6.32, "b": 3.441, "c": 7.392}, "sites": [["Ti", "4c", -0.0392, 0.25, 0.1726], ["Fe", "4c", 0.3682, 0.25, 0.9389], ["Si", "4c", 0.243, 0.25, 0.6319]], "relaxed_in": "r²SCAN", "starting_structure": "a calculated one from the Alexandria database"}, "ground_state": {"method": "r²SCAN", "program": "our DFT code", "energy_above_hull_meV_per_atom": 0, "magnetic_order": "ferromagnetic"}, "notes_on_the_results": {"notes": ["Within 1.5 eV of the Fermi level the density of states, per eV and atom and averaged over about 0.1 eV, is highest (1.12) at the lower end of that range. Within 1.5 eV of the Fermi level it is lowest (0.24) at −0.05 eV.", "The remaining notes are on the crystal's structure and ground state.", "The crystal's relaxation moved far from the starting structure."]}, "run_times": {"this_property": ["Our DFT code, r²SCAN single point with density of states (12 atoms, 300 k-points, 1,881-point k-mesh for the density of states, spin-polarised): 45 s on 16 vCPUs (AMD EPYC)."]}}